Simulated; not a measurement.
{"formula": "Cu2PdAlSe4", "space_group": "I-42m", "property": "Bader charges", "method": {"name": "r²SCAN, with Bader's analysis of the density", "program": "our DFT code", "known_error": "In our tests on over 100 crystals, our DFT code's and VASP's mean charges of an element differed by 0.01 e in the median, and by about 0.3 e at most, in perchlorates, where our DFT code's match a calculation with all the electrons."}, "notes": ["A Bader charge is not an oxidation state: in a salt it's usually smaller, and in an alloy it also counts how the atoms share the space.", "Our own script averages the atoms' charges, and gives any maximum of the density on a bond between two like atoms of a non-metal or metalloid to those atoms.", "Electrons between the atoms, as in an electride, count as an atom's unless the density has a maximum there."], "structure": {"cell": {"a": 5.605, "c": 10.981}, "sites": [["Cu", "4d", 0, 0.5, 0.25], ["Pd", "2a", 0, 0, 0], ["Al", "2b", 0, 0, 0.5], ["Se", "8i", 0.2437, 0.2437, 0.3703]], "relaxed_in": "r²SCAN", "starting_structure": "a calculated one from the Alexandria database"}, "values": {"mean_charges_e": {"Cu": 0.48, "Pd": 0.19, "Al": 2.18, "Se": -0.83}, "mean_basin_volumes_Å3": {"Cu": 14.5, "Pd": 21.3, "Al": 6.5, "Se": 28.9}}, "ground_state": {"method": "r²SCAN", "program": "our DFT code", "energy_above_hull_meV_per_atom": 109, "magnetic_order": "none"}, "run_times": {"this_property": ["Our DFT code, r²SCAN single point with Bader charges (8 atoms, 600 k-points): 77 s on 4 vCPUs (Intel Xeon)."]}}